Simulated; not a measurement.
{"formula": "Sr2OsN4", "space_group": "P2_1/m", "property": "Bader charges", "method": {"name": "r²SCAN, with Bader's analysis of the density", "program": "our DFT code", "known_error": "In our tests on over 100 crystals, our DFT code's and VASP's mean charges of an element differed by 0.01 e in the median, and by about 0.3 e at most, in perchlorates, where our DFT code's match a calculation with all the electrons."}, "notes": ["Sites are numbered by element in the order of the structure's list, and are given only where an element's atoms differ by 0.05 e or more.", "A Bader charge is not an oxidation state: in a salt it's usually smaller, and in an alloy it also counts how the atoms share the space.", "Our own script averages the atoms' charges, and gives any maximum of the density on a bond between two like atoms of a non-metal or metalloid to those atoms.", "The values leave out spin–orbit coupling.", "The remaining notes are on the crystal's structure and ground state.", "The gap in r²SCAN is typically 20 to 30% too narrow, by our tests."], "structure": {"cell": {"a": 5.971, "b": 5.899, "c": 7.244, "beta": 108.7}, "sites": [["Sr", "2e", 0.2013, 0.25, 0.0312], ["Sr", "2e", 0.2917, 0.25, 0.5673], ["Os", "2e", 0.7636, 0.25, 0.2058], ["N", "2e", 0.562, 0.25, 0.3423], ["N", "2e", 0.6033, 0.25, 0.9525], ["N", "4f", 0.0453, 0.51, 0.7367]], "relaxed_in": "r²SCAN", "starting_structure": "a calculated one from the Alexandria database"}, "values": {"mean_charges_e": {"Sr": 1.57, "Os": 1.95, "N": -1.27}, "charges_of_unlike_sites_e": {"Sr1": 1.54, "Sr2": 1.6, "N1": -1.3, "N2": -1.24, "N3": -1.27}, "mean_basin_volumes_Å3": {"Sr": 17.7, "Os": 12.9, "N": 18.1}}, "ground_state": {"method": "r²SCAN", "program": "our DFT code", "energy_above_hull_meV_per_atom": 0, "magnetic_order": "none"}, "run_times": {"this_property": ["Our DFT code, r²SCAN single point with Bader charges (14 atoms, 160 k-points): 32 s on 4 vCPUs (Intel Xeon)."]}}